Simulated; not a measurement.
{"material": "amorphous SiO₂/largely crystalline HfO₂ with an oxide layer of 50% Dy and 50% Ra", "family": "dipole layers between amorphous silica and largely crystalline hafnia", "design": {"dopant": "Dy", "codopant": "Ra", "share": 50}, "added_cations_1e14_per_cm2": {"Dy": 3.63, "Ra": 3.63}, "method": "Learned potentials made this structure. NEP89 quenched the two films, and PET-MAD relaxed them, and then, with every mass set to 25 u, melted the middle of the stack at 5000 K, held it at 3200 K for 4.5 ps, cooled it to 1400 K in 9 ps and then to 100 K, and relaxed it. r²SCAN in our DFT code at 500 eV (PAW, Γ point, dipole correction) then relaxed it for up to 12 steps, towards 0.12 eV/Å. Atoms tagged 0 stayed where the potentials put them, and those tagged 2 moved as one body. The undoped stacks' and crystalline oxides' values were calculated beforehand in our DFT code, with the same PAW files. A threshold shift is the vacuum step of a blank, which is the same stack with a layer of HfO₂, less this stack's. The learned potential is poor for open 4f shells, so it melted Y in place of Dy, and only the DFT relaxation tells the two apart. There Dy is trivalent, with its 4f electrons held in the core, so their levels are left out of the gap.", "check_against_measurements": "This method missed its check: for six elements, differences between mean shifts were 0.32 V off, where 0.25 was allowed and predicting no change gives 0.44. That supports a large change's direction, and not its size. The other quantities are unchecked. Measured with Dy alone, in other stacks: about −0.25 V from a 1 nm cap, of which an unknown share reached the interface (Van Elshocht et al., Journal of Vacuum Science and Technology B 27, 209, 2009). No measured shift was compared for Ra.", "limits": "There is no silicon channel, gate metal or fixed charge, and the layer was put at the interface by hand. The potentials have no explicit long-range electrostatics. PET-MAD's energies favour large dipoles more than r²SCAN's do, so it probably exaggerates differences between layers. The slab's free faces can set its gap. The melt's height is fixed by an assumed volume for each oxide, which the added thickness mostly repeats.", "note": "This is one small glass. Its step scatters from glass to glass by 0.6 to 1.2 V, depending on the layer, so only the mean of many is a prediction. A state's shares are as our DFT code divides it among the atoms, and another division would give other shares.", "caution": "Some of these results are doubtful; see the notes after them.", "zero_of_the_shifts": "The blank only adds HfO₂ to HfO₂, which should shift nothing, yet its vacuum step lies 0.26 ± 0.05 V from that of the stack with no layer, for an unknown cause. So the zero of these shifts is unsure by about that much, and those from the blank were mostly more negative than the measured ones.", "threshold_shift_of_all_cells_V": {"mean": -0.805, "standard_error": 0.084, "cells": 126, "mean_from_the_stack_with_no_layer": -0.534}, "r2SCAN": {"vacuum_step_hafnia_less_silica_eV": -0.234, "slab_gap_eV": 4.025, "highest_filled_state_shares": {"Si": 0.0, "O": 0.95, "Hf": 0.05, "Ra": 0.0, "Dy": 0.0}, "lowest_empty_state_shares": {"Si": 0.17, "O": 0.67, "Hf": 0.01, "Ra": 0.05, "Dy": 0.1}, "threshold_shift_V": -1.908, "largest_force_left_eV_per_angstrom": 0.084, "dopants": {"Dy": {"effective_coordination_number": 4.62, "oxygen_bond_angstrom": 2.234, "share_of_its_oxygens_on_Si": 0.47, "share_of_its_oxygens_on_Hf": 0.58}, "Ra": {"effective_coordination_number": 6.12, "oxygen_bond_angstrom": 2.852, "share_of_its_oxygens_on_Si": 0.56, "share_of_its_oxygens_on_Hf": 0.52}}, "Si_O_Si_bridges": 41, "oxygens_on_one_Si": 14, "O_O_bonds": 0}, "structure_from_the_learned_potentials": {"cell_angstrom": [10.5, 10.5, 30.0], "elements": "Si Si O O O Si O Si Si O O Si O O Si O O O O O O Si O O Si Si Si Si O O O Si O O O O Si O Si O O O O O Si O O O Si O O Si O Si O O Si O O O Si O Si O O O O O Si O Si O Hf O Hf O O O O O O O O O Hf Hf Hf Hf O O O O O O O Hf Hf Hf O O O O O Hf Hf O O O O Hf O Hf O O O Hf O Hf Hf O Hf O O Hf O O O O Hf Hf Hf O Hf O O O O O Hf O Hf O O O Ra Dy O O O O O O Ra Dy Ra Dy Dy O O O O Ra", "tags": "110100111011100001001011010000100110001000000011011111000101111100111011111111111121212121222112112221222221222212122122121212212121112121111222111111111111111111", "positions_angstrom": [[9.364, 7.042, 15.115], [5.637, 7.496, 9.718], [6.332, 1.3, 5.362], [0.76, 3.133, 11.526], [5.314, 8.679, 8.57], [4.929, 1.329, 6.216], [5.242, 2.051, 11.012], [8.193, 4.386, 10.684], [7.877, 1.307, 14.153], [9.841, 3.925, 7.089], [8.204, 8.611, 18.072], [5.838, 2.942, 15.796], [1.099, 5.548, 12.423], [1.359, 10.039, 5.609], [8.41, 9.022, 7.556], [3.289, 8.158, 5.789], [5.456, 6.79, 6.585], [7.833, 3.033, 11.511], [3.045, 9.826, 7.802], [9.927, 9.384, 7.127], [4.354, 6.54, 10.181], [8.284, 3.799, 7.551], [2.44, 1.586, 10.443], [9.558, 0.791, 17.097], [10.483, 0.13, 6.254], [1.483, 6.35, 13.76], [7.74, 1.018, 6.136], [6.879, 6.454, 7.28], [4.402, 2.863, 6.296], [0.426, 1.409, 7.124], [9.396, 1.362, 13.669], [3.821, 6.833, 6.568], [3.861, 0.31, 5.526], [3.609, 0.652, 12.602], [8.845, 7.521, 13.643], [8.003, 7.577, 6.951], [0.567, 2.962, 7.515], [3.082, 6.84, 8.046], [0.857, 1.954, 10.348], [7.867, 2.301, 7.123], [8.279, 9.181, 9.148], [9.19, 0.723, 5.383], [6.716, 6.516, 8.899], [3.444, 5.372, 5.942], [4.472, 10.071, 8.575], [1.948, 3.514, 6.941], [6.767, 1.151, 12.943], [4.25, 10.325, 10.148], [2.856, 9.693, 6.171], [4.922, 6.585, 15.485], [7.29, 5.508, 11.319], [3.3, 5.745, 9.222], [6.202, 8.113, 11.105], [6.813, 1.776, 11.439], [8.104, 3.951, 9.143], [0.556, 2.949, 9.134], [3.469, 4.04, 6.891], [9.206, 9.385, 11.636], [7.447, 10.14, 6.918], [9.958, 8.402, 15.776], [4.081, 5.213, 15.35], [2.829, 5.528, 14.287], [0.788, 4.738, 11.073], [9.728, 5.109, 10.752], [3.98, 4.497, 8.396], [5.157, 0.792, 7.75], [1.952, 5.239, 10.021], [10.257, 0.746, 10.234], [3.882, 1.088, 11.093], [7.414, 4.981, 6.855], [8.871, 10.29, 10.348], [7.547, 0.721, 10.444], [7.468, 6.332, 20.562], [0.787, 10.236, 18.947], [7.747, 1.657, 20.389], [7.585, 3.25, 19.28], [7.309, 2.529, 15.124], [9.263, 7.832, 20.946], [5.976, 7.771, 20.939], [1.994, 2.512, 16.551], [9.092, 5.524, 19.769], [9.189, 0.191, 20.265], [2.398, 9.489, 24.629], [5.959, 5.062, 20.96], [2.396, 2.805, 23.104], [2.488, 3.674, 18.235], [5.895, 8.054, 23.109], [7.866, 10.292, 17.025], [4.146, 6.65, 22.623], [5.79, 2.333, 20.878], [9.398, 9.485, 24.634], [7.646, 9.172, 22.817], [2.395, 1.429, 24.576], [6.358, 6.009, 18.77], [5.042, 1.551, 16.031], [4.148, 0.139, 24.201], [1.111, 0.788, 17.073], [4.828, 0.34, 17.666], [2.396, 6.679, 24.579], [0.646, 9.172, 22.814], [0.649, 6.651, 22.622], [5.879, 9.369, 16.76], [0.646, 3.922, 22.811], [5.896, 2.806, 23.104], [7.647, 0.138, 24.202], [2.394, 4.237, 24.63], [7.645, 6.652, 22.623], [4.202, 2.334, 18.714], [4.145, 1.401, 22.62], [7.647, 5.389, 24.202], [0.649, 1.4, 22.618], [9.397, 2.804, 23.103], [1.145, 5.079, 18.499], [5.898, 4.233, 24.633], [2.888, 10.145, 17.475], [4.146, 5.389, 24.205], [7.648, 1.4, 22.619], [2.59, 9.159, 19.508], [0.647, 5.388, 24.201], [9.397, 6.676, 24.577], [0.604, 1.327, 20.462], [4.147, 3.923, 22.816], [2.596, 7.666, 20.97], [9.397, 8.055, 23.108], [2.296, 0.108, 20.894], [4.15, 9.175, 22.812], [9.396, 1.424, 24.572], [0.824, 7.819, 19.066], [2.398, 8.055, 23.107], [3.905, 1.422, 20.598], [0.647, 0.139, 24.2], [3.787, 4.851, 19.488], [4.373, 6.616, 20.402], [7.813, 10.368, 14.961], [5.896, 9.483, 24.638], [4.441, 10.261, 19.599], [9.397, 4.235, 24.631], [0.946, 2.286, 18.738], [5.693, 3.945, 19.204], [9.481, 2.585, 20.992], [9.669, 8.957, 19.38], [5.898, 1.423, 24.571], [7.647, 3.923, 22.814], [5.894, 6.674, 24.579], [4.528, 8.916, 13.506], [0.54, 6.083, 20.39], [3.33, 4.841, 16.723], [3.879, 7.701, 18.749], [1.189, 0.191, 15.145], [2.315, 2.667, 20.93], [0.23, 6.047, 14.843], [8.264, 6.321, 16.038], [9.214, 4.03, 17.496], [6.415, 7.192, 17.022], [2.16, 2.406, 14.01], [10.087, 9.733, 13.991], [8.202, 7.376, 11.592], [1.766, 7.916, 13.663], [6.11, 3.827, 17.11], [6.849, 0.793, 18.43], [4.902, 3.897, 14.788], [1.985, 7.261, 16.826]]}, "structure_after_r2SCAN": {"cell_angstrom": [10.5, 10.5, 30.0], "elements": "Si Si O O O Si O Si Si O O Si O O Si O O O O O O Si O O Si Si Si Si O O O Si O O O O Si O Si O O O O O Si O O O Si O O Si O Si O O Si O O O Si O Si O O O O O Si O Si O Hf O Hf O O O O O O O O O Hf Hf Hf Hf O O O O O O O Hf Hf Hf O O O O O Hf Hf O O O O Hf O Hf O O O Hf O Hf Hf O Hf O O Hf O O O O Hf Hf Hf O Hf O O O O O Hf O Hf O O O Ra Dy O O O O O O Ra Dy Ra Dy Dy O O O O Ra", "tags": "110100111011100001001011010000100110001000000011011111000101111100111011111111111121212121222112112221222221222212122122121212212121112121111222111111111111111111", "positions_angstrom": [[9.256, 6.862, 15.065], [5.646, 7.499, 9.731], [6.332, 1.3, 5.362], [0.742, 3.157, 11.523], [5.314, 8.679, 8.57], [4.929, 1.329, 6.216], [5.215, 1.994, 11.035], [8.149, 4.353, 10.697], [7.844, 1.175, 14.161], [9.841, 3.925, 7.089], [8.139, 8.229, 18.094], [5.776, 2.706, 15.793], [1.059, 5.627, 12.358], [1.359, 10.039, 5.609], [8.41, 9.022, 7.556], [3.289, 8.158, 5.789], [5.456, 6.79, 6.585], [7.803, 2.989, 11.505], [3.045, 9.826, 7.802], [9.927, 9.384, 7.127], [4.361, 6.536, 10.165], [8.284, 3.799, 7.551], [2.419, 1.571, 10.496], [9.524, 0.432, 17.115], [10.483, 0.13, 6.254], [1.461, 6.161, 13.815], [7.74, 1.018, 6.136], [6.879, 6.454, 7.28], [4.402, 2.863, 6.296], [0.426, 1.409, 7.124], [9.377, 1.272, 13.715], [3.821, 6.833, 6.568], [3.861, 0.31, 5.526], [3.596, 0.536, 12.619], [8.837, 7.392, 13.572], [8.003, 7.577, 6.951], [0.567, 2.962, 7.515], [3.082, 6.84, 8.046], [0.849, 1.962, 10.364], [7.867, 2.301, 7.123], [8.279, 9.181, 9.148], [9.19, 0.723, 5.383], [6.716, 6.516, 8.899], [3.444, 5.372, 5.942], [4.472, 10.071, 8.575], [1.948, 3.514, 6.941], [6.761, 1.056, 12.93], [4.215, 10.31, 10.131], [2.856, 9.693, 6.171], [4.78, 6.311, 15.43], [7.236, 5.467, 11.315], [3.297, 5.746, 9.228], [6.263, 8.094, 11.087], [6.783, 1.726, 11.454], [8.104, 3.951, 9.143], [0.556, 2.949, 9.134], [3.469, 4.04, 6.891], [9.209, 9.363, 11.638], [7.447, 10.14, 6.918], [9.752, 8.233, 15.797], [3.979, 4.911, 15.327], [2.658, 5.121, 14.314], [0.759, 4.752, 11.058], [9.687, 5.1, 10.742], [3.98, 4.497, 8.396], [5.157, 0.792, 7.75], [1.929, 5.242, 9.992], [10.236, 0.763, 10.244], [3.861, 1.021, 11.139], [7.414, 4.981, 6.855], [8.862, 10.282, 10.371], [7.528, 0.695, 10.436], [7.462, 5.995, 20.531], [0.773, 9.897, 18.95], [7.751, 1.297, 20.356], [7.575, 2.842, 19.196], [7.267, 2.368, 15.136], [9.282, 7.472, 20.922], [5.968, 7.418, 20.933], [1.859, 2.265, 16.533], [9.062, 5.203, 19.681], [9.163, -0.179, 20.24], [2.405, 9.094, 24.611], [6.006, 4.678, 20.945], [2.403, 2.41, 23.085], [2.459, 3.37, 18.215], [5.902, 7.659, 23.091], [7.864, 9.883, 16.968], [4.153, 6.255, 22.605], [5.802, 1.954, 20.865], [9.405, 9.09, 24.615], [7.653, 8.777, 22.798], [2.402, 1.034, 24.558], [6.286, 5.695, 18.793], [5.028, 1.289, 16.033], [4.155, -0.256, 24.182], [1.089, 0.496, 17.082], [4.833, 0.027, 17.638], [2.404, 6.284, 24.56], [0.654, 8.777, 22.795], [0.656, 6.256, 22.604], [5.844, 9.039, 16.633], [0.653, 3.527, 22.792], [5.903, 2.411, 23.085], [7.654, -0.257, 24.184], [2.401, 3.842, 24.612], [7.652, 6.257, 22.604], [4.208, 1.973, 18.689], [4.152, 1.006, 22.601], [7.654, 4.994, 24.184], [0.656, 1.005, 22.599], [9.404, 2.41, 23.085], [1.116, 4.742, 18.483], [5.905, 3.838, 24.614], [2.869, 9.833, 17.445], [4.153, 4.994, 24.186], [7.655, 1.006, 22.6], [2.588, 8.81, 19.483], [0.654, 4.993, 24.183], [9.404, 6.281, 24.558], [0.602, 0.959, 20.451], [4.154, 3.528, 22.797], [2.605, 7.308, 20.931], [9.404, 7.66, 23.089], [2.31, -0.265, 20.88], [4.157, 8.78, 22.794], [9.404, 1.03, 24.554], [0.8, 7.487, 19.03], [2.405, 7.66, 23.088], [3.913, 1.058, 20.579], [0.654, -0.256, 24.181], [3.789, 4.476, 19.507], [4.38, 6.258, 20.354], [7.782, 10.202, 14.902], [5.903, 9.088, 24.619], [4.439, 9.911, 19.556], [9.404, 3.84, 24.612], [0.969, 1.943, 18.76], [5.702, 3.589, 19.186], [9.478, 2.206, 20.977], [9.641, 8.605, 19.348], [5.905, 1.028, 24.552], [7.654, 3.528, 22.795], [5.901, 6.279, 24.56], [4.565, 8.859, 13.751], [0.506, 5.769, 20.336], [3.315, 4.546, 16.742], [3.906, 7.356, 18.703], [1.102, -0.039, 15.149], [2.326, 2.282, 20.936], [0.138, 5.889, 14.826], [8.118, 6.103, 15.909], [9.194, 3.739, 17.403], [6.291, 6.838, 17.005], [1.973, 2.2, 13.986], [9.976, 9.606, 14.044], [8.241, 7.316, 11.526], [1.92, 7.675, 13.895], [6.05, 3.608, 17.095], [6.833, 0.381, 18.358], [4.828, 3.621, 14.763], [1.975, 6.978, 16.784]]}, "notes_on_the_results": {"known_limit": "Where our DFT code holds a lanthanide's 4f shell in the core, it uses pslibrary's PAW files with an added f projector. That projector was set by agreement with VASP, so a repeat in VASP isn't wholly independent. "}, "run_times": ["melt and quench of 2 cells with the learned potential PET-MAD, 64 runs (162 atoms): 3,016 to 5,166 s each on 4 vCPUs (AMD EPYC, Intel Xeon).", "r²SCAN relaxation in our DFT code, 126 runs (162 atoms): 286 to 3,027 s each on 16 vCPUs (AMD EPYC, Intel Xeon).", "HSE06 single point in our DFT code, 4 runs (162 atoms): 567 to 840 s each on 16 vCPUs (AMD EPYC)."]}